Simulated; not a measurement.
{"formula": "Bi2Te2Se", "space_group": "P2_1/m", "property": "electric field gradients and quadrupole couplings", "method": {"name": "r²SCAN+rVV10", "program": "dft", "known_error": "In our tests on 74 crystals, 83 quadrupole couplings of various elements lay typically 10% from the measured ones, and within 25% four times in five, though small ones can be far off."}, "notes": ["The gradients are for atoms at rest. Vzz is the tensor's principal value of largest size. A coupling is the size of eQVzz/h, for the isotope's tabulated quadrupole moment Q (Stone, IAEA, INDC(NDS)-0833, 2021, and for Bi arXiv:2503.19488). A site's number counts its element's sites in the structure's order. The gradients are calculated with harder PAW data than usual, which can change the gradients at elements other than Bi by about a tenth.", "Spin–orbit coupling is left out, which can move the gradients at and beside Bi and Te. In our tests it moved some heavy elements' by next to nothing, and Bi's in Bi₂Se₃ by over half.", "The remaining notes are on the crystal's structure and ground state.", "The ground state's two gaps alone don't show whether spin–orbit coupling has inverted the bands.", "Without spin–orbit coupling, the gap in r²SCAN+rVV10 of a compound of Pb, Bi or Po can be far wider than the real one, as it is in PbTe and Bi₂Te₃.", "With spin–orbit coupling a gap in r²SCAN+rVV10 is usually too narrow, unless the bands are inverted, so it needn't be nearer the real one than the gap without."], "values": {"sites": {"Bi1": {"Vzz_1e21_V_per_m2": -5.35, "asymmetry": 0.7, "Vzz_axis": "along c", "isotope": "209Bi", "quadrupole_coupling_size_MHz": 54.6, "highest_NQR_line_MHz": 8.73}, "Bi2": {"Vzz_1e21_V_per_m2": 11.8, "asymmetry": 0.18, "Vzz_axis": "towards a neighbouring Te", "isotope": "209Bi", "quadrupole_coupling_size_MHz": 120, "highest_NQR_line_MHz": 20.0}, "Te1": {"Vzz_1e21_V_per_m2": -8.91, "asymmetry": 0.22}, "Te2": {"Vzz_1e21_V_per_m2": 28.7, "asymmetry": 0.71}, "Se": {"Vzz_1e21_V_per_m2": -12.8, "asymmetry": 0.42}}}, "structure": {"cell": {"a": 6.26, "b": 4.349, "c": 12.386, "beta": 101.61}, "sites": [["Bi", "2e", 0.1125, 0.25, 0.1495], ["Bi", "2e", 0.2796, 0.25, 0.5878], ["Te", "2e", 0.6333, 0.25, 0.2397], ["Te", "2e", 0.8106, 0.25, 0.6152], ["Se", "2e", 0.7451, 0.25, 0.9628]], "relaxed_in": "r²SCAN+rVV10", "starting_structure": "a calculated one from the Alexandria database"}, "ground_state": {"method": "r²SCAN+rVV10", "program": "dft", "energy_above_hull_meV_per_atom": 95, "magnetic_order": "none"}, "notes_on_the_results": {"notes": ["By Löwdin's projections, Bi1's p orbital along the axis of Vzz holds 0.83 electrons, and the two across it 0.79 each on average; Bi2's p orbital along the axis of Vzz holds 0.84 electrons, and the two across it 0.89 each on average. These counts move charge from anions to cations, so they compare only between sites with like neighbours, and to about 0.03 electron. In our tests an imbalance of under 0.2 electron followed the gradient poorly.", "The remaining notes are on the crystal's structure and ground state.", "Started from a learned potential's guess instead, DFT relaxes the crystal into another form, with space group P2_1/m and 34.88 Å³ per atom, which is 52 meV per atom lower.", "The crystal lies 95 meV per atom above another structure of this formula, one from the Materials Project in space group R-3m."]}, "run_times": {"this_property": ["r²SCAN+rVV10 single point with electric field gradients (10 atoms, 120 k-points, 800 eV cutoff): 30 s on 16 vCPUs (AMD EPYC).", "r²SCAN+rVV10 single point (10 atoms, 120 k-points): 11 s on 16 vCPUs (AMD EPYC).", "Together these used 11 vCPU-minutes."]}}